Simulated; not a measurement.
{"formula": "Cs2IrCl2F4", "space_group": "I4/mmm", "property": "Mössbauer parameters", "of": {"nucleus": "193Ir"}, "method": {"name": "r²SCAN+rVV10", "program": "dft", "known_error": "These runs use the DFT code's usual PAW data, as the ground state did."}, "notes": ["The hyperfine field rests on the calculated magnetic order, leaves out its orbital and dipolar parts, which can be as large, and isn't given as a value. It has hardly been tested at this nucleus, and may be several times off.", "Spin–orbit coupling is left out, which can move the gradients at and beside Ir. In our tests it moved some heavy elements' by next to nothing, and Bi's in Bi₂Se₃ by over half.", "The gradients are those of the magnetic state, whose order, uneven filling of the orbitals or slight distortion can give a site a gradient or an asymmetry that the structure's symmetry forbids.", "The gradient at Ir depends on how its open d shell is filled, which spin–orbit coupling, left out here, can change. In our tests on four salts of Fe with nearly degenerate d orbitals, the splittings were mostly 1.6 to 3 times too large.", "The remaining notes are on the crystal's structure and ground state.", "Without a U, the gap in r²SCAN+rVV10 of a compound with moments on an open d shell can be several times too narrow.", "The magnetic orders were compared without spin–orbit coupling, which is strong on Ir, and can change which is lowest.", "r²SCAN+rVV10 can choose the wrong magnetic order, or give one to a crystal that really has none."], "caution": "The crystal's structure or ground state is in some doubt; see the notes after the results.", "values": {"sites": {"Ir": {"isomer_shift_mm_per_s": -1.23, "quadrupole_splitting_mm_per_s": -7.22, "Vzz_1e21_V_per_m2": -46.8, "asymmetry": 0, "Vzz_axis": "along c", "contact_hyperfine_field_T": null}}}, "structure": {"cell": {"a": 6.937, "c": 8.253}, "sites": [["Cs", "4d", 0, 0.5, 0.25], ["Ir", "2a", 0, 0, 0], ["Cl", "4e", 0, 0, 0.2838], ["F", "8h", 0.1972, 0.1972, 0]], "relaxed_in": "r²SCAN+rVV10", "starting_structure": "a calculated one from the Alexandria database"}, "ground_state": {"method": "r²SCAN+rVV10", "program": "dft", "energy_above_hull_meV_per_atom": 5, "magnetic_order": "ferromagnetic", "kind_of_order_is_decided_in_this_method": false}, "notes_on_the_results": {"notes": ["The parameters are for atoms at rest. Velocities are for the γ ray of 73 keV. The splitting has the sign of eQVzz, for the ground level's tabulated quadrupole moment Q of +751 mb (Stone, IAEA, INDC(NDS)-0833, 2021).", "At Ir the calculation gives a contact hyperfine field of −51.2 T, counted as positive along the crystal's net spin moment.", "By Löwdin's projections in the DFT code, Ir's d orbitals hold 6.93 electrons, and dxy + dx²−y² − (dxz + dyz)/2 − dz² is −0.86, with z along the axis of Vzz. These counts move charge from anions to cations, so they compare only between sites with like neighbours, and to about 0.03 electron. A positive imbalance makes Vzz more positive, but uneven p orbitals, which aren't counted, often outweigh it.", "The isomer shift is against Ir metal, from the density at the nucleus by a straight line that is fitted to the measured shifts of 7 sites. So few sites make the known error itself unsure, and five of them are complex ions, which we calculated in salts of our own choice.", "The remaining notes are on the crystal's structure and ground state.", "The magnetic order is undecided, since the lowest states are too close to rank with confidence.", "The gap depends on the order: in r²SCAN+rVV10 and on the same k-points, another state, with opposed spins and no net moment, has a gap that is 0.11 eV wider.", "We don't give the band gap with spin–orbit coupling, which is in doubt."]}, "run_times": {"this_property": ["r²SCAN+rVV10 single point with electric field gradients (9 atoms, 192 k-points, spin-polarised): 89 s on 4 vCPUs (Intel Xeon).", "r²SCAN+rVV10 single point (9 atoms, 192 k-points, spin-polarised): 41 s on 4 vCPUs (Intel Xeon).", "Together these used 8.7 vCPU-minutes."]}}